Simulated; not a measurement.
{"formula": "La2RhPd4Sb3", "space_group": "P-4m2", "property": "relaxed structure and formation energy", "method": {"name": "r²SCAN", "program": "dft", "known_error": "On compounds other than oxides and halides in our tests, it missed measured formation enthalpies by 0.06 eV per atom and volumes by 1.6% on average. Its competing phases and elements may have used any of our builds. Put on one zero, their energies agreed within 0.13 meV per atom in nine of ten, but about one magnetic run in fifty ended in another state."}, "notes": ["A learned potential took the relaxation's first steps, and DFT finished it. No distortion of lower symmetry was looked for, except any that an order of spins or orbitals brings, so the crystal may be unstable against one.", "The values with spin–orbit coupling rest on a further run, with no atom moved. All the others leave it out.", "The hull is built from a list of measured and predicted phases of these elements, in the same method. Most of those were relaxed by a learned potential and then loosely by DFT, which in a few left the potential's cell as it was.", "In our tests the cohesive energies of 22 transition metals missed by 0.4 eV per atom on average, and a compound carries its elements' errors in proportion.", "The states at the Fermi level are averaged over about 0.1 eV.", "A label such as Pd1 counts that element's sites, in the structure's order.", "Our list of phases has no other structure of this formula, so none was compared.", "This is the lowest state found from eight collinear starts."], "structure": {"cell": {"a": 4.39, "c": 11.255}, "sites": [["La", "2g", 0, 0.5, 0.2353], ["Rh", "1a", 0, 0, 0], ["Pd", "1c", 0.5, 0.5, 0.5], ["Pd", "1d", 0, 0, 0.5], ["Pd", "2g", 0, 0.5, 0.8597], ["Sb", "1b", 0.5, 0.5, 0], ["Sb", "2g", 0, 0.5, 0.6314]], "relaxed_in": "r²SCAN", "before_relaxation": {"source": "a calculated one from the Alexandria database", "space_group": "P-4m2", "cell": {"a": 4.357, "c": 11.548}, "sites": [["La", "2g", 0, 0.5, 0.2341], ["Rh", "1a", 0, 0, 0], ["Pd", "1c", 0.5, 0.5, 0.5], ["Pd", "1d", 0, 0, 0.5], ["Pd", "2g", 0, 0.5, 0.855], ["Sb", "1b", 0.5, 0.5, 0], ["Sb", "2g", 0, 0.5, 0.6319]]}}, "values": {"formation_energy_eV_per_atom": -0.828, "energy_above_hull_meV_per_atom": 109, "cohesive_energy_eV_per_atom": 4.56, "band_gap_eV": 0.0, "states_at_fermi_level_per_eV_per_atom": 0.69, "unenhanced_sommerfeld_coefficient_mJ_per_K2_per_mol_of_atoms": 1.63, "density_g_per_cm3": 8.97, "volume_Å3_per_atom": 21.69, "magnetic_order": "none", "formation_energy_with_spin_orbit_eV_per_atom": -0.823, "band_gap_with_spin_orbit_eV": 0.0, "states_at_fermi_level_with_spin_orbit_per_eV_per_atom": 0.7, "dimensions_of_bonding": 3, "is_polar": false, "nearest_neighbours_Å": {"Pd–Sb": 2.57, "Rh–Pd": 2.7, "La–Pd": 3.28}, "neighbours": {"La": "8 Pd (4 at 3.28 and 4 at 3.70 Å), 2 Rh at 3.44 Å and 6 Sb (2 at 3.44 and 4 at 3.45 Å)", "Rh": "4 Pd at 2.70 Å, 4 Sb at 3.10 Å and 4 La at 3.44 Å [distorted cuboctahedron]", "Pd1 and Pd2": "4 Sb at 2.65 Å, 4 Pd at 3.10 Å and 4 La at 3.70 Å", "Pd3": "3 Sb (1 at 2.57 and 2 at 2.70 Å), 2 Rh at 2.70 Å and 4 La at 3.28 Å", "Sb1": "4 Pd at 2.70 Å, 4 Rh at 3.10 Å and 4 La at 3.44 Å [distorted cuboctahedron]", "Sb2": "5 Pd (1 at 2.57 and 4 at 2.65 Å) and 4 La at 3.45 Å"}, "lowest_mixture_of_other_formulas": [{"formula": "LaRhPdSb2", "space_group": "P4/nmm", "share_of_atoms": 0.5, "formation_energy_eV_per_atom": -0.99, "structure_is_from": "OQMD"}, {"formula": "LaPd4Sb", "space_group": "Cmmm", "share_of_atoms": 0.4, "formation_energy_eV_per_atom": -0.788, "structure_is_by_analogy": true}, {"formula": "LaPdSb", "space_group": "P6_3/mmc", "share_of_atoms": 0.1, "formation_energy_eV_per_atom": -1.268, "structure_is_from": "the Materials Project"}], "energy_above_that_mixture_meV_per_atom": 109}, "notes_on_the_results": {"notes": ["The formation energy is relative to double hcp La, fcc Rh, fcc Pd (ferromagnetic in r²SCAN, unlike the real metal; the moments lower that metal by about 10 meV per Pd atom) and rhombohedral Sb."]}, "run_times": {"relaxation_and_ground_state": ["The learned potential PET-MAD, first guess at the structure, which DFT may not use (10 atoms): 18 s on 4 vCPUs (AMD EPYC).", "r²SCAN single point, 10 runs: from 16 s (10 atoms, 144 k-points, light settings) to 50 s (20 atoms, 72 k-points, spin-polarised, light settings) on 4 vCPUs, summing to 5.3 min.", "r²SCAN single point, 4 runs (20 atoms, spin-polarised): from 24 s (72 k-points, light settings) to 2.2 min (256 k-points) on 16 vCPUs (AMD EPYC), summing to 5.2 min.", "r²SCAN relaxation (10 atoms, 196 k-points, 8 steps): 17 s on 16 vCPUs (AMD EPYC).", "r²SCAN single point with band energies (10 atoms, 196 k-points, bands at 121 k-points): 10 s on 16 vCPUs (AMD EPYC).", "r²SCAN single point with density of states (10 atoms, 147 k-points, 1,176-point k-mesh for the density of states): 12 s on 16 vCPUs (AMD EPYC).", "r²SCAN+SOC single point with density of states (10 atoms, 147 k-points, 1,176-point k-mesh for the density of states): 39 s on 16 vCPUs (AMD EPYC).", "Together these used 2.1 vCPU-hours."]}}